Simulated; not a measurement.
{"material": "amorphous Si₀.₆Tb₀.₄O₁.₈ on monolayer WS₂", "family": "amorphous insulators on monolayer channels", "design": {"channel": "WS2", "host": "Si", "guest": "Tb", "share": 0.4, "nitrogen": 0}, "what": "one periodic stack of amorphous Si₀.₆Tb₀.₄O₁.₈ and monolayer WS₂, with two interfaces", "formula": "Tb16W12H8O76S24Si24", "method": "A stack is periodic, with one perfect trigonal prismatic sheet of 12 formula units between the two faces of a film of the insulator. The film was melted and quenched alone by the learned potential PET-MAD, with every mass set to 25 u, and four hydrogens on each face, which extra anions balance (two H₂O in an oxide). Restraints kept it within 21 Å, the anions apart, and each hydrogen on an anion near its face. That potential, with D3's dispersion, laid the sheet on the film and set the stack's height. Then r²SCAN+rVV10 relaxed its atoms for up to about eight steps at Γ, and r²SCAN at one other k-point lined up the sheet and the film's middle by the potentials at their atoms. The insulator's edges are medians over 6 cells of the glass alone, which PET-MAD quenched and r²SCAN relaxed. They are from PBE0 with 1/ε∞ of exact exchange, in one snapshot of PET-MAD's zero-point and 300 K vibrations. The sheet is cut from the 2H crystal, as r²SCAN+rVV10 relaxes that. Its edges are the free sheet's in HSE06, each moved as spin–orbit coupling moves r²SCAN's. The code is our DFT code, but for the crystal, the spin–orbit shifts and the glass's ε∞, which are VASP's.", "check_against_measurements": {"summary": "This method failed its check, against 20 barriers for holes by photoemission on MoS₂ and WS₂ of one or more layers. A change of insulator was 1.31 eV off (root mean square), where 0.5 was allowed and predicting no change gives 1.28. The values were 1.0 eV off, and the worst, one each of TiO₂ and ZnO, 2.5 eV. Three changes of channel on silica were 0.95 eV off, against 0.57. Six conduction edges by internal photoemission were from 0.4 eV too low to 1.4 eV too high. These figures are from before hydrogen was tethered to the anions in the melt. The channel's gap, which the barrier for electrons subtracts, is unchecked, as are the density, the permittivity and the bonds.", "properties": {}}, "known_limit": "Where our DFT code holds a lanthanide's 4f shell in the core, it uses pslibrary's PAW files with an added f projector. That projector was set by agreement with VASP, so a repeat in VASP isn't wholly independent.", "caveats": ["The barriers rest on the dipoles of the film's faces, which the potential and the assumed amount of hydrogen set, and the standard errors leave that out. The potential feels no long-range field, and nothing keeps a film unpolarised. So a stack's barriers are for the film's middle, between faces whose own can differ by 2 eV. An insulator that is grown on a sheet may meet it quite differently, and its screening of the sheet's gap isn't included.", "A stack has a gap if r²SCAN gives it over 0.3 eV at its one k-point. The others are averaged in, and the mean is unsound if they are the majority.", "The learned potential treated Tb as Y. DFT has Tb with its 4f shell in the core, so the edges leave out any 4f levels.", "By our own rule, a cell is partly crystallised if its cations' strongest Bragg peak is over half a perfect crystal's. Glassy ones have 0.15 to 0.4 of it, and some lie between.", "The hybrid's gaps of these glasses can miss those of real films by about 2 eV either way. Silica's is 9.9 eV against a measured 8.9 (Afanas'ev and Stesmans, 2000).", "The quick quench leaves defects in some films, such as molecules of water, or silicon with under four anions."], "against_photoemission": "This very pair wasn't compared. In the check's SiO₂ on monolayer WS₂, the barrier for holes is 0.97 eV above one group's measured value. In the check's SiO₂ on multilayer WS₂, the insulator's conduction edge over the channel's valence edge is 0.59 eV above one group's measured value, and the barrier for holes is 0.85 eV above one group's measured value. This design may miss by another amount.", "this_stack": {"electron_barrier_ev": 2.427, "hole_barrier_ev": 2.866, "r2scan_gap_at_one_k_point_ev": 2.474}, "mean_of_all_stacks": {"electron_barrier_ev": 2.504, "hole_barrier_ev": 2.789, "percent_with_a_gap": 100.0}, "partly_crystallised": false, "strongest_bragg_peak_of_the_cations": 0.164, "closest_pair_across_without_hydrogen": {"atoms": "S–O", "angstrom": 3.1}, "hydrogens_on_no_anion": 0, "oxygens_with_two_or_more_hydrogens": 1, "silicons_with_under_four_anions": 0, "quench_ps": 14.1, "structure_from_learned_potential": {"lattice_angstrom": [[10.97, 0.0, 0.0], [-5.485, 9.5, 0.0], [0.0, 0.0, 24.365]], "sites_fractional": [["W", 0.1745, 0.6627, 0.0643], ["S", 0.8419, 0.33, 0.0006], ["S", 0.8419, 0.3293, 0.1284], ["W", 0.3415, 0.996, 0.064], ["S", 0.0076, 0.6615, 0.9997], ["S", 0.0077, 0.6635, 0.1282], ["W", 0.1753, 0.1627, 0.0633], ["S", 0.8408, 0.8285, 0.9994], ["S", 0.8408, 0.8283, 0.1262], ["W", 0.3403, 0.4957, 0.0645], ["S", 0.0082, 0.1634, 0.9993], ["S", 0.0091, 0.1635, 0.1267], ["W", 0.5075, 0.8294, 0.0645], ["S", 0.1751, 0.4967, 0.9999], ["S", 0.1741, 0.4958, 0.1284], ["W", 0.5082, 0.3293, 0.0639], ["S", 0.1753, 0.996, 0.9991], ["S", 0.1744, 0.9963, 0.1275], ["W", 0.6738, 0.661, 0.0636], ["S", 0.3419, 0.3307, 0.9997], ["S", 0.3407, 0.3289, 0.1279], ["W", 0.8414, 0.9964, 0.0632], ["S", 0.5065, 0.662, 0.001], ["S", 0.5082, 0.6625, 0.1282], ["W", 0.6749, 0.1627, 0.0642], ["S", 0.3412, 0.8291, 0.0003], ["S", 0.3413, 0.8297, 0.1285], ["W", 0.8415, 0.4962, 0.0645], ["S", 0.5088, 0.1625, 0.9999], ["S", 0.5082, 0.1629, 0.1282], ["W", 0.009, 0.829, 0.0633], ["S", 0.6755, 0.4954, 0.9998], ["S", 0.6743, 0.4963, 0.1282], ["W", 0.0085, 0.3304, 0.0638], ["S", 0.674, 0.9958, 0.0], ["S", 0.6759, 0.9963, 0.128], ["Tb", 0.926, 0.678, 0.4696], ["Si", 0.8646, 0.0915, 0.8185], ["O", 0.5019, 0.3783, 0.5164], ["O", 0.9842, 0.9005, 0.4842], ["Si", 0.7928, 0.4096, 0.5432], ["O", 0.9408, 0.8977, 0.5934], ["Si", 0.804, 0.3591, 0.7195], ["Si", 0.9859, 0.033, 0.6324], ["O", 0.8985, 0.9655, 0.8255], ["O", 0.2944, 0.2962, 0.3506], ["O", 0.5934, 0.7163, 0.3542], ["O", 0.0066, 0.0614, 0.3347], ["Tb", 0.5985, 0.7606, 0.4417], ["Si", 0.3274, 0.0242, 0.809], ["O", 0.2122, 0.9422, 0.65], ["Si", 0.7198, 0.6788, 0.3441], ["O", 0.7999, 0.317, 0.7848], ["O", 0.1496, 0.546, 0.6048], ["Tb", 0.7588, 0.1234, 0.475], ["O", 0.0006, 0.2655, 0.4203], ["O", 0.1275, 0.8022, 0.5394], ["O", 0.3922, 0.5261, 0.6059], ["O", 0.2586, 0.5323, 0.7104], ["O", 0.2096, 0.8365, 0.3726], ["Si", 0.8738, 0.9, 0.5298], ["O", 0.394, 0.4855, 0.4243], ["Tb", 0.5965, 0.0548, 0.7571], ["O", 0.2234, 0.6633, 0.8647], ["O", 0.7574, 0.6925, 0.7738], ["O", 0.0291, 0.7362, 0.8364], ["O", 0.896, 0.0592, 0.5266], ["O", 0.8819, 0.1352, 0.7521], ["Tb", 0.9928, 0.8564, 0.7787], ["Tb", 0.9959, 0.273, 0.3293], ["O", 0.8761, 0.3233, 0.5367], ["O", 0.9406, 0.2395, 0.8511], ["Si", 0.0692, 0.6166, 0.8388], ["O", 0.6384, 0.6161, 0.6761], ["Tb", 0.0435, 0.7247, 0.6182], ["Si", 0.2826, 0.9296, 0.5278], ["Si", 0.8511, 0.3242, 0.8492], ["O", 0.2214, 0.7265, 0.279], ["O", 0.6729, 0.3386, 0.5895], ["O", 0.6983, 0.2128, 0.6894], ["O", 0.9502, 0.4803, 0.872], ["Si", 0.4861, 0.8374, 0.5555], ["O", 0.731, 0.7508, 0.5215], ["O", 0.1076, 0.6409, 0.4467], ["Tb", 0.6515, 0.7846, 0.8262], ["O", 0.7733, 0.9721, 0.4234], ["O", 0.9235, 0.7203, 0.6956], ["O", 0.3641, 0.6813, 0.5309], ["O", 0.5927, 0.9139, 0.5064], ["O", 0.9651, 0.9823, 0.6984], ["O", 0.837, 0.7953, 0.3029], ["O", 0.6974, 0.0173, 0.8305], ["O", 0.3208, 0.9148, 0.4656], ["O", 0.6777, 0.8915, 0.722], ["O", 0.4683, 0.1431, 0.7835], ["O", 0.2055, 0.0568, 0.8319], ["O", 0.4001, 0.921, 0.5694], ["Si", 0.5737, 0.3155, 0.4737], ["O", 0.8576, 0.077, 0.6426], ["O", 0.4956, 0.305, 0.4163], ["O", 0.4919, 0.7979, 0.8918], ["O", 0.3643, 0.7207, 0.4176], ["O", 0.8799, 0.5747, 0.5617], ["O", 0.1868, 0.4044, 0.5325], ["O", 0.0738, 0.5571, 0.7781], ["O", 0.3147, 0.0815, 0.5474], ["O", 0.2329, 0.2166, 0.4564], ["Tb", 0.0017, 0.3126, 0.6022], ["O", 0.592, 0.1831, 0.4882], ["O", 0.4476, 0.788, 0.7894], ["Si", 0.1955, 0.5662, 0.2805], ["Si", 0.2571, 0.7788, 0.4253], ["Tb", 0.4793, 0.1373, 0.6197], ["O", 0.2268, 0.917, 0.7586], ["Si", 0.127, 0.7726, 0.3158], ["Si", 0.9822, 0.9379, 0.2925], ["Tb", 0.0065, 0.066, 0.4256], ["O", 0.614, 0.6363, 0.8853], ["O", 0.5432, 0.8179, 0.6128], ["Si", 0.2772, 0.5457, 0.5709], ["Si", 0.7617, 0.6226, 0.7155], ["O", 0.7117, 0.2509, 0.8873], ["Tb", 0.2821, 0.256, 0.5489], ["O", 0.3661, 0.9351, 0.852], ["O", 0.9773, 0.6283, 0.3258], ["O", 0.8754, 0.1632, 0.2485], ["O", 0.111, 0.1824, 0.6141], ["O", 0.176, 0.7122, 0.6908], ["Si", 0.376, 0.7915, 0.8474], ["Tb", 0.5848, 0.4915, 0.5965], ["O", 0.6319, 0.5306, 0.3118], ["Si", 0.3534, 0.3197, 0.4124], ["Si", 0.1279, 0.5535, 0.7172], ["Si", 0.8988, 0.4723, 0.2955], ["Si", 0.8311, 0.0138, 0.7057], ["Si", 0.2701, 0.8857, 0.6975], ["O", 0.7413, 0.4642, 0.7161], ["O", 0.7859, 0.6863, 0.405], ["Tb", 0.4776, 0.6896, 0.6827], ["O", 0.105, 0.8956, 0.2898], ["O", 0.7853, 0.4623, 0.2514], ["O", 0.3144, 0.5483, 0.251], ["O", 0.0292, 0.4642, 0.2605], ["O", 0.9767, 0.9991, 0.2313], ["Tb", 0.4223, 0.5129, 0.3202], ["Tb", 0.1896, 0.4845, 0.4381], ["O", 0.424, 0.2926, 0.6238], ["O", 0.8516, 0.3475, 0.3389], ["O", 0.747, 0.4411, 0.4807], ["O", 0.1852, 0.4963, 0.3428], ["O", 0.9671, 0.4297, 0.69], ["O", 0.4362, 0.9501, 0.6916], ["H", 0.7155, 0.4827, 0.2698], ["H", 0.9041, 0.0983, 0.2325], ["H", 0.871, 0.2212, 0.2196], ["H", 0.9387, 0.9279, 0.2029], ["H", 0.4652, 0.7255, 0.9196], ["H", 0.2024, 0.0776, 0.8701], ["H", 0.637, 0.5658, 0.8956], ["H", 0.6622, 0.1494, 0.8872]]}, "structure_after_r2scan": {"lattice_angstrom": [[10.97, 0.0, 0.0], [-5.485, 9.5, 0.0], [0.0, 0.0, 24.365]], "sites_fractional": [["W", 0.1724, 0.6635, 0.0636], ["S", 0.8403, 0.3314, 0.9996], ["S", 0.8395, 0.3301, 0.1282], ["W", 0.3397, 0.9971, 0.0632], ["S", 0.0058, 0.6629, 0.999], ["S", 0.006, 0.6645, 0.128], ["W", 0.1729, 0.1639, 0.063], ["S", 0.8388, 0.8298, 0.9984], ["S", 0.8387, 0.8295, 0.1267], ["W", 0.3385, 0.4967, 0.0638], ["S", 0.0062, 0.1643, 0.9985], ["S", 0.0064, 0.1645, 0.127], ["W", 0.5057, 0.8303, 0.0636], ["S", 0.1728, 0.4974, 0.9989], ["S", 0.1722, 0.497, 0.1281], ["W", 0.5062, 0.3304, 0.0633], ["S", 0.1733, 0.9973, 0.9984], ["S", 0.1731, 0.9972, 0.1272], ["W", 0.672, 0.6627, 0.0629], ["S", 0.3397, 0.3312, 0.9989], ["S", 0.3391, 0.3298, 0.1279], ["W", 0.8395, 0.9973, 0.0628], ["S", 0.5045, 0.6628, 0.9997], ["S", 0.506, 0.6634, 0.128], ["W", 0.673, 0.1639, 0.0633], ["S", 0.3388, 0.8299, 0.9992], ["S", 0.3393, 0.8304, 0.1281], ["W", 0.8393, 0.4972, 0.0639], ["S", 0.5063, 0.1637, 0.9988], ["S", 0.5062, 0.1637, 0.1277], ["W", 0.0063, 0.8303, 0.0628], ["S", 0.6731, 0.4965, 0.9989], ["S", 0.672, 0.4971, 0.128], ["W", 0.0064, 0.331, 0.0633], ["S", 0.6723, 0.9971, 0.9987], ["S", 0.6731, 0.9969, 0.1276], ["Tb", 0.9345, 0.6669, 0.4542], ["Si", 0.8691, 0.0988, 0.814], ["O", 0.513, 0.3938, 0.5161], ["O", 0.9612, 0.8709, 0.4812], ["Si", 0.8116, 0.4265, 0.5399], ["O", 0.937, 0.8869, 0.5924], ["Si", 0.8097, 0.3726, 0.7155], ["Si", 0.9839, 0.025, 0.6301], ["O", 0.9081, 0.9768, 0.8217], ["O", 0.2994, 0.2807, 0.3536], ["O", 0.5802, 0.7129, 0.3508], ["O", 0.997, 0.0542, 0.3383], ["Tb", 0.5948, 0.7562, 0.44], ["Si", 0.3387, 0.0315, 0.8047], ["O", 0.1981, 0.9444, 0.6446], ["Si", 0.707, 0.6778, 0.3413], ["O", 0.8055, 0.321, 0.7798], ["O", 0.154, 0.5593, 0.6044], ["Tb", 0.765, 0.1217, 0.4792], ["O", 0.9882, 0.2537, 0.4265], ["O", 0.1413, 0.8199, 0.5357], ["O", 0.3899, 0.5243, 0.6072], ["O", 0.2459, 0.5251, 0.7087], ["O", 0.1722, 0.8119, 0.388], ["Si", 0.8639, 0.88, 0.5299], ["O", 0.406, 0.4805, 0.4227], ["Tb", 0.6066, 0.0752, 0.7525], ["O", 0.2252, 0.6607, 0.8611], ["O", 0.7685, 0.702, 0.7721], ["O", 0.0402, 0.751, 0.8393], ["O", 0.8964, 0.0433, 0.524], ["O", 0.8844, 0.1396, 0.7472], ["Tb", 0.0021, 0.8645, 0.7773], ["Tb", 0.9661, 0.2536, 0.3355], ["O", 0.8837, 0.3274, 0.5407], ["O", 0.9449, 0.2472, 0.8465], ["Si", 0.072, 0.6258, 0.8372], ["O", 0.6426, 0.6241, 0.6761], ["Tb", 0.0529, 0.7253, 0.6125], ["Si", 0.2986, 0.9406, 0.5262], ["Si", 0.8535, 0.3293, 0.845], ["O", 0.2025, 0.709, 0.2938], ["O", 0.7081, 0.3888, 0.5919], ["O", 0.714, 0.228, 0.6824], ["O", 0.95, 0.486, 0.8673], ["Si", 0.4894, 0.8388, 0.5582], ["O", 0.7116, 0.7378, 0.528], ["O", 0.1202, 0.6211, 0.4553], ["Tb", 0.6632, 0.7921, 0.8242], ["O", 0.7705, 0.9719, 0.4231], ["O", 0.9277, 0.7173, 0.692], ["O", 0.3704, 0.6838, 0.5313], ["O", 0.5982, 0.9152, 0.5096], ["O", 0.9604, 0.9767, 0.6966], ["O", 0.8249, 0.7929, 0.2997], ["O", 0.7015, 0.0234, 0.826], ["O", 0.342, 0.9102, 0.4663], ["O", 0.6756, 0.8957, 0.7216], ["O", 0.4794, 0.1607, 0.7841], ["O", 0.2196, 0.0529, 0.8368], ["O", 0.4069, 0.927, 0.571], ["Si", 0.5754, 0.3121, 0.4801], ["O", 0.8548, 0.0703, 0.6391], ["O", 0.4869, 0.2759, 0.4237], ["O", 0.4946, 0.7977, 0.8876], ["O", 0.3657, 0.7106, 0.4151], ["O", 0.906, 0.5953, 0.5457], ["O", 0.186, 0.4048, 0.537], ["O", 0.0734, 0.5807, 0.7736], ["O", 0.3303, 0.0955, 0.5407], ["O", 0.23, 0.2293, 0.4601], ["Tb", 0.0086, 0.32, 0.6076], ["O", 0.596, 0.1901, 0.5096], ["O", 0.4466, 0.7488, 0.7849], ["Si", 0.1767, 0.5489, 0.2885], ["Si", 0.2596, 0.7641, 0.4315], ["Tb", 0.522, 0.1685, 0.6076], ["O", 0.2336, 0.9414, 0.7523], ["Si", 0.1052, 0.7554, 0.3276], ["Si", 0.9757, 0.9334, 0.2954], ["Tb", 0.005, 0.0573, 0.43], ["O", 0.6364, 0.6517, 0.8868], ["O", 0.5374, 0.8138, 0.6167], ["Si", 0.2795, 0.5514, 0.572], ["Si", 0.7671, 0.6288, 0.7139], ["O", 0.7137, 0.2559, 0.8827], ["Tb", 0.292, 0.2655, 0.5551], ["O", 0.3845, 0.9269, 0.8342], ["O", 0.9534, 0.6114, 0.3379], ["O", 0.8444, 0.1349, 0.2553], ["O", 0.1093, 0.1773, 0.6144], ["O", 0.1992, 0.7326, 0.6882], ["Si", 0.3795, 0.7761, 0.8397], ["Tb", 0.6017, 0.5258, 0.5912], ["O", 0.6224, 0.5256, 0.3116], ["Si", 0.358, 0.3108, 0.4152], ["Si", 0.1318, 0.5705, 0.7144], ["Si", 0.8775, 0.459, 0.3032], ["Si", 0.8291, 0.0118, 0.7029], ["Si", 0.2756, 0.908, 0.691], ["O", 0.7368, 0.4674, 0.7182], ["O", 0.7717, 0.6865, 0.4026], ["Tb", 0.4733, 0.6842, 0.6877], ["O", 0.0914, 0.8812, 0.3001], ["O", 0.7759, 0.4561, 0.2554], ["O", 0.2938, 0.5376, 0.255], ["O", 0.009, 0.4505, 0.2702], ["O", 0.9879, 0.0011, 0.2342], ["Tb", 0.4098, 0.4987, 0.3216], ["Tb", 0.1915, 0.4612, 0.442], ["O", 0.4459, 0.3066, 0.6209], ["O", 0.8229, 0.3314, 0.3457], ["O", 0.751, 0.4305, 0.4759], ["O", 0.1683, 0.4691, 0.3481], ["O", 0.9714, 0.4507, 0.6862], ["O", 0.4433, 0.9843, 0.6872], ["H", 0.7035, 0.4765, 0.2713], ["H", 0.8818, 0.0798, 0.2376], ["H", 0.8235, 0.1844, 0.2274], ["H", 0.9552, 0.9313, 0.2053], ["H", 0.4748, 0.7262, 0.9152], ["H", 0.2191, 0.0676, 0.8757], ["H", 0.6637, 0.5818, 0.8915], ["H", 0.6616, 0.1542, 0.8829]]}, "definitions": "The barrier for holes is the channel's valence edge less the insulator's, and that for electrons is the insulator's conduction edge less the channel's. By our own rule, the glass's valence edge passes over one filled level for every 20 anions, which in oxides usually puts it 0.2 to 0.7 eV under the highest, and with nitrogen can put it further. Its conduction edge passes over up to as many empty levels that are spread over fewer than ten atoms.", "run_times": ["r²SCAN and HSE06 on the channel in our DFT code, 2 runs (3 to 12 atoms): 22 to 28 s each on 16 vCPUs (AMD EPYC, Intel Xeon).", "melt, quench and vibrations of the glass with PET-MAD, 6 runs (112 atoms): 1,760 to 2,272 s each on 4 vCPUs (AMD EPYC, Intel Xeon).", "r²SCAN relaxation of the glass in our DFT code, 6 runs (112 atoms): 105 to 449 s each on 16 vCPUs (AMD EPYC, Intel Xeon).", "levels of the glass in our DFT code, once with HSE06 and twice with dielectric-dependent PBE0, 6 runs (112 atoms): 232 to 529 s each on 16 vCPUs (AMD EPYC, Intel Xeon).", "melt and quench of the film with PET-MAD, 16 runs (124 atoms): 1,040 to 4,933 s each on 4 vCPUs (AMD EPYC, Intel Xeon).", "relaxation of the sheet on the film with PET-MAD and D3, 16 runs (160 atoms): 317 to 821 s each on 4 vCPUs (AMD EPYC, Intel Xeon).", "r²SCAN+rVV10 relaxation of the stack in our DFT code, 16 runs (160 atoms): 62 to 259 s each on 16 vCPUs (AMD EPYC, Intel Xeon)."]}